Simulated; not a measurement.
{"material": "amorphous Si₀.₇Al₀.₃O₁.₈₅ on GaAs", "family": "amorphous insulators on silicon, germanium and other cubic channels", "design": {"channel": "GaAs", "host": "Si", "guest": "Al", "share": 0.3, "nitrogen": 0}, "what": "band alignment of amorphous Si₀.₇Al₀.₃O₁.₈₅ and GaAs(001), as the mean of 10 stacks", "method": "A stack is periodic, with two abrupt interfaces on GaAs(001), and has no native oxide, interlayer, hydrogen or fixed charge. Both of the channel's faces end in Ga. The insulator has just enough extra anions to take the electrons of the faces' cut bonds. The insulator was melted and quenched between the faces by the learned potential PET-MAD, with every mass set to 25 u, under restraints that keep the channel whole, its back bonds free of anions, the anions apart and the film unpolarised. Then r²SCAN relaxed it for up to about eight steps at one k-point, with the channel's inner planes held, and lined up the two sides by the potentials at their atoms. The insulator's edges are medians over 6 cells of the glass alone, which PET-MAD quenched and r²SCAN relaxed. They are from PBE0 with 1/ε∞ of exact exchange, in one snapshot of PET-MAD's zero-point and 300 K vibrations. The channel's edges are HSE06's at r²SCAN's lattice, with the valence edge raised as spin–orbit coupling raises r²SCAN's. The code is our DFT code, but for the channel's lattice and spin–orbit shift and the glass's ε∞, which are VASP's. The optical permittivity is from r²SCAN in VASP.", "check_against_measurements": {"summary": "This method failed its check, against internal photoemission from one group on 12 channels and photoemission from seven groups on silicon. Between channels, a change in the insulator's conduction edge over the channel's valence edge was 0.68 eV off (root mean square), where 0.5 was allowed and predicting no change gives 0.70. A change of insulator was 0.69 eV off for electrons, against 0.64, and 0.87 for holes, against 0.92. Without silica, both were about twice as far off as predicting no change. Against internal photoemission, the conduction edges of insulators other than silica lay 0.5 eV too low on silicon, on average, and 0.5 eV too high on germanium. Barriers for holes were 0.7 eV too high on average, and Al₂O₃'s and HfO₂'s on silicon 0.9 to 2.3 eV too high. Nine of the alloy channels weren't compared, SiGe among them. The channel's gap, which the barrier for electrons subtracts, is unchecked, as are the density, the permittivity and the bonds.", "properties": {}}, "caveats": ["The potential feels no long-range field, and it sets where the ions near the interface end up, and so the interface's dipole. Melting eight pairs again in r²SCAN moved their mean barriers by up to 0.7 eV, and the standard errors leave that out.", "A stack has a gap if r²SCAN gives it over 0.3 eV at its one k-point. The others are averaged in, and the mean is unsound if they are the majority.", "By our own rule, a cell is partly crystallised if its cations' strongest Bragg peak is over half a perfect crystal's. Glassy ones have 0.15 to 0.4 of it, and some lie between.", "The hybrid's gaps of these glasses can miss those of real films by about 2 eV either way. Silica's is 9.9 eV against a measured 8.9 (Afanas'ev and Stesmans, 2000)."], "percent_of_stacks_with_a_gap": 90.0, "channel_gap_ev": 1.231, "values": {"electron_barrier_ev": 3.763, "hole_barrier_ev": 3.944, "insulator_gap_ev": 8.938, "density_g_cm3": 2.286, "optical_permittivity": 2.199}, "standard_errors_of_sampling": {"electron_barrier_ev": 0.234, "hole_barrier_ev": 0.247, "insulator_gap_ev": 0.065, "density_g_cm3": 0.044, "optical_permittivity": 0.028}, "standard_deviation_between_stacks_ev": 0.711, "with_the_glass_edges_from": {"r2scan": {"electron_barrier_ev": 2.667, "hole_barrier_ev": 1.334}, "hse06": {"electron_barrier_ev": 2.889, "hole_barrier_ev": 2.199}, "dielectric_dependent_pbe0_at_rest": {"electron_barrier_ev": 3.956, "hole_barrier_ev": 4.044}}, "partly_crystallised_but_counted_with_the_rest": {"stacks": "0 of 10", "cells_of_the_glass": "0 of 6"}, "definitions": "The barrier for holes is the channel's valence edge less the insulator's, and that for electrons is the insulator's conduction edge less the channel's. By our own rule, the glass's valence edge passes over one filled level for every 20 anions, which in oxides usually puts it 0.2 to 0.7 eV under the highest, and with nitrogen can put it further. Its conduction edge passes over up to as many empty levels that are spread over fewer than ten atoms.", "run_times": ["r²SCAN and HSE06 on the channel's crystal in our DFT code (8 atoms): 46 s on 16 vCPUs (Intel Xeon).", "melt, quench and vibrations of the glass with PET-MAD, 6 runs (114 atoms): 998 to 3,211 s each on 4 vCPUs (AMD EPYC, Intel Xeon).", "r²SCAN relaxation of the glass in our DFT code, 6 runs (114 atoms): 89 to 119 s each on 16 vCPUs (AMD EPYC).", "levels of the glass in our DFT code, once with HSE06 and twice with dielectric-dependent PBE0, 6 runs (114 atoms): 182 to 553 s each on 16 vCPUs (AMD EPYC).", "melt and quench of the insulator on the channel with PET-MAD, 10 runs (251 atoms): 594 to 1,567 s each on 16 vCPUs (AMD EPYC, Intel Xeon).", "r²SCAN relaxation of the stack in our DFT code, 10 runs (251 atoms): 137 to 491 s each on 16 vCPUs (AMD EPYC, Intel Xeon)."]}